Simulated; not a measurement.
{"material": "Na on β-Ga₂O₃(001)", "family": "contacts to zinc oxide and gallium oxide", "design": {"semiconductor": "beta-Ga2O3", "face": "(001)", "contact": "Na"}, "name": "Na on β-Ga₂O₃(001)", "semiconductor": "beta-Ga2O3", "semiconductor_face": "(001)", "contact": "Na", "contact_structure": "bcc", "contact_space_group": "Im-3m", "spin": "none, so any magnetic order is left out", "terminating_element": null, "segregated_element": null, "method": "Periodic cells of alternating semiconductor and contact, each with two interfaces and its own orientation of the contact, which takes the strain. The learned potential PET-MAD chose each cell's endings and arrangement. The DFT code then relaxed all but the semiconductor's middle in r²SCAN (PAW, 480 eV). A barrier joins r²SCAN's Fermi level to the bulk's HSE06 band edges through the electrostatic potential in that middle. It and the interface energy are means of the cell's two interfaces. The interface energy is against the bulk semiconductor and the strained contact, whose strain energy is the learned potential's, at the chemical potentials given, and against the pure element for any added atoms. A relaxation has settled once its forces are under 0.12 eV/Å and the next step promises under 0.03 eV, or once they are under 0.35 eV/Å and two steps have gained under 0.03 eV.", "check_against_measurements": {"summary": "This method failed its comparison with measurements on such contacts. Against published electron barriers of 28 contacts on ZnO and β-Ga₂O₃, it was 0.57 eV off (root mean square), and 0.28 eV too low on average. The difference between two contacts was 0.75 eV off, which is worse than the 0.25 eV of predicting none, as it makes barriers vary with the metal far more than measured ones do. Compounds and interface energies are unchecked. That comparison came before the search was made to favour stoichiometric faces, and a rerun of most of its cases was still worse than predicting none. The calculated gaps of ZnO and β-Ga₂O₃ are only 2.50 and 4.19 eV, against a measured 3.35 (as quoted in Allen's thesis, University of Canterbury, 2008) and 4.88 (as quoted by Mock et al., Physical Review B 96, 245205, 2017), so hole barriers are probably too low. So these values are this method's, and aren't known to be a real contact's.", "properties": {}}, "notes": ["every interface is clean and at 0 K; the search lets the outer 3 to 4 Å of each crystal mix, which for a reactive metal can take up most or all of the contact, as that may be only 11 Å thick", "the search is short and can miss the lowest arrangement, and the barriers have no image lowering or band bending", "the k-mesh is shifted to leave out the zone's centre, so states at a band's very edge aren't sampled; a negative barrier means that the Fermi level lies in the band, and its size is rough"], "caution": "Some of these results are doubtful; see the notes after them.", "electron_barrier_eV": 0.94, "hole_barrier_eV": 3.24, "hse06_band_gap_eV": 4.19, "interface_energy_J_per_m2": -2.22, "values_are": "means over the cells", "cells_without_a_result": 0, "barrier_standard_error_eV": 0.43, "barrier_standard_error_is": "from these cells' scatter", "chemical_potentials_against_the_elements_eV": {"Ga": -2.61, "O": -1.74, "Na": 0.0}, "cells": [{"contact_face": "(110)", "contact_strains_percent": [4.8, -6.0], "area_angstrom2": 74.5, "formula": "Ga64Na32O105", "electron_barrier_eV": 0.52, "hole_barrier_eV": 3.66, "interface_energy_J_per_m2": -2.29, "rough_electron_barriers_at_the_semiconductors_upper_and_lower_faces_from_the_field_in_its_middle_eV": [1.67, -0.62], "k_mesh": [4, 4, 1], "largest_force_eV_per_angstrom": 0.072, "relaxation_settled": true, "thickest_mixed_layer_angstrom": 4.7, "contact_atoms": 32, "contact_atoms_over_3.6_angstrom_from_the_semiconductors": 8, "structure_from_the_learned_potential": {"lattice_angstrom": [[4.557, 6.128, 0.0], [-7.596, 6.128, 0.0], [2.269, -3.294, 35.239]], "species": ["O", "O", "O", "O", "O", "Ga", "Na", "Na", "Ga", "Ga", "O", "Ga", "O", "O", "Na", "O", "O", "Na", "O", "O", "O", "Ga", "Ga", "Ga", "Na", "Ga", "Na", "O", "O", "O", "O", "O", "O", "O", "O", "Ga", "Ga", "Ga", "Ga", "O", "O", "O", "O", "Ga", "Ga", "Ga", "Ga", "O", "O", "O", "O", "O", "O", "O", "O", "Ga", "Ga", "Ga", "Ga", "O", "O", "O", "O", "Ga", "Ga", "Ga", "Ga", "O", "O", "O", "O", "O", "O", "O", "O", "Ga", "Ga", "Ga", "Ga", "O", "O", "O", "O", "Ga", "Ga", "Ga", "Ga", "O", "O", "O", "O", "O", "O", "O", "O", "Ga", "Ga", "Ga", "Ga", "O", "O", "O", "O", "Ga", "Ga", "Ga", "Ga", "O", "O", "O", "O", "O", "O", "O", "O", "Ga", "Ga", "Ga", "Ga", "O", "O", "O", "O", "Ga", "Ga", "Ga", "Ga", "O", "O", "O", "O", "O", "O", "O", "O", "Ga", "Ga", "Ga", "Ga", "O", "O", "O", "O", "Ga", "Ga", "Ga", "Ga", "O", "O", "O", "O", "O", "O", "O", "O", "Ga", "Ga", "Ga", "Ga", "O", "O", "O", "O", "Ga", "Ga", "Ga", "Ga", "O", "O", "O", "O", "O", "O", "O", "O", "Na", "Na", "Na", "Na", "Na", "Na", "Na", "Na", "Na", "Na", "Na", "Na", "Na", "Na", "Na", "Na", "Na", "Na", "Na", "Na", "Na", "Na", "Na", "Na", "Na", "Na"], "cartesian_positions_angstrom": [[-4.011, 5.152, -13.747], [-0.844, 7.344, -13.423], [-5.939, 7.937, -13.411], [-1.303, 4.054, -12.958], [-2.949, 9.968, -12.256], [-2.986, 4.545, -12.345], [-3.01, 7.672, -12.174], [-1.671, 1.692, -12.099], [-0.319, 7.736, -11.744], [-6.065, 7.832, -11.621], [0.969, 9.045, -11.629], [-3.86, 10.154, -10.71], [-4.628, 8.432, -10.574], [3.056, 5.827, -10.801], [-0.501, 4.14, -10.74], [-5.927, 6.128, -10.797], [-2.988, 5.745, -10.871], [-1.152, 10.076, -10.44], [0.359, 6.191, -10.916], [-1.546, 8.02, -10.42], [0.002, 2.019, -10.6], [-0.018, 0.346, -9.6], [-1.501, 6.51, -9.413], [-4.386, 6.318, -9.666], [-2.992, 3.166, -9.492], [1.613, 6.215, -9.555], [1.454, 2.645, -9.068], [-3.102, 10.715, -9.0], [-1.452, 4.726, -8.764], [-4.517, 4.667, -8.731], [1.522, 4.631, -8.692], [-3.068, 6.804, -8.234], [3.027, 6.861, -8.319], [0.086, 6.824, -8.227], [-6.163, 6.717, -8.171], [-1.469, 10.946, -7.475], [0.004, 4.834, -7.41], [3.014, 4.758, -7.422], [-3.034, 4.907, -7.376], [-4.634, 8.953, -7.211], [-3.015, 2.938, -7.21], [0.043, 2.862, -7.178], [-1.514, 9.032, -7.229], [-3.047, 8.102, -6.843], [0.014, 8.076, -6.829], [-1.512, 1.93, -6.839], [-6.101, 7.909, -6.714], [-3.049, 11.257, -6.339], [-4.563, 5.264, -6.246], [1.532, 5.242, -6.252], [-1.506, 5.258, -6.253], [0.004, 7.638, -5.063], [-1.51, 1.48, -5.073], [-3.044, 7.64, -5.075], [-6.083, 7.531, -4.982], [-3.038, 10.878, -4.484], [-4.557, 4.751, -4.484], [1.519, 4.751, -4.484], [-1.519, 4.751, -4.484], [0.0, 3.757, -4.196], [-4.557, 9.885, -4.196], [-3.038, 3.757, -4.196], [-1.519, 9.885, -4.196], [0.0, 1.848, -3.866], [-4.557, 7.976, -3.866], [1.519, 7.976, -3.866], [-1.519, 7.976, -3.866], [-3.038, 12.213, -3.178], [-4.557, 6.085, -3.178], [1.519, 6.085, -3.178], [-1.519, 6.085, -3.178], [0.0, 8.141, -2.462], [-1.519, 2.013, -2.462], [-3.038, 8.141, -2.462], [-6.076, 8.141, -2.462], [0.0, 6.251, -1.775], [3.038, 6.251, -1.775], [-3.038, 6.251, -1.775], [-6.076, 6.251, -1.775], [0.0, 4.341, -1.445], [3.038, 4.341, -1.445], [-3.038, 4.341, -1.445], [-1.519, 10.469, -1.445], [0.0, 9.476, -1.156], [-1.519, 3.348, -1.156], [-3.038, 9.476, -1.156], [1.519, 3.348, -1.156], [0.0, 0.476, -0.616], [-4.557, 6.604, -0.616], [1.519, 6.604, -0.616], [-1.519, 6.604, -0.616], [0.0, 9.008, 0.616], [-1.519, 2.88, 0.616], [-3.038, 9.008, 0.616], [1.519, 2.88, 0.616], [0.0, 0.008, 1.156], [-4.557, 6.136, 1.156], [1.519, 6.136, 1.156], [-1.519, 6.136, 1.156], [0.0, 5.143, 1.445], [3.038, 5.143, 1.445], [-3.038, 5.143, 1.445], [-6.076, 5.143, 1.445], [0.0, 3.233, 1.775], [-4.557, 9.361, 1.775], [-3.038, 3.233, 1.775], [-1.519, 9.361, 1.775], [0.0, 1.343, 2.462], [-4.557, 7.471, 2.462], [1.519, 7.471, 2.462], [-1.519, 7.471, 2.462], [0.0, 9.527, 3.178], [-1.519, 3.399, 3.178], [-3.038, 9.527, 3.178], [1.519, 3.399, 3.178], [0.0, 7.636, 3.866], [-1.519, 1.509, 3.866], [-3.038, 7.636, 3.866], [-6.076, 7.636, 3.866], [0.0, 5.727, 4.196], [3.038, 5.727, 4.196], [-3.038, 5.727, 4.196], [-6.076, 5.727, 4.196], [-4.557, 4.734, 4.484], [-1.519, 4.734, 4.484], [-3.038, 10.861, 4.484], [1.519, 4.734, 4.484], [0.0, 1.88, 5.023], [-4.556, 8.009, 5.022], [1.519, 8.002, 5.027], [-1.519, 8.004, 5.022], [-4.556, 4.268, 6.264], [-1.522, 4.272, 6.265], [-3.036, 10.403, 6.264], [1.519, 4.28, 6.265], [-1.52, 7.522, 6.788], [1.521, 7.526, 6.797], [-4.555, 7.526, 6.788], [0.006, 1.404, 6.793], [-6.073, 6.524, 7.071], [-3.04, 6.521, 7.079], [3.044, 6.533, 7.093], [0.0, 6.527, 7.088], [-0.004, 4.624, 7.406], [-3.041, 4.617, 7.412], [3.043, 4.629, 7.403], [-1.517, 10.745, 7.408], [-1.521, 8.865, 8.075], [-4.551, 8.881, 8.07], [-3.041, 2.74, 8.093], [-0.001, 2.754, 8.08], [-4.569, 4.761, 8.875], [-3.027, 10.905, 8.875], [-1.529, 4.775, 8.875], [1.528, 4.787, 8.866], [-3.041, 9.018, 9.493], [0.003, 9.006, 9.511], [1.518, 2.921, 9.481], [-1.526, 2.908, 9.53], [-6.076, 7.116, 9.723], [3.042, 7.095, 9.792], [-3.056, 7.078, 9.755], [0.009, 7.066, 9.787], [-7.577, 6.15, 10.134], [-4.58, 6.133, 10.129], [1.532, 6.122, 10.164], [-1.532, 6.137, 10.146], [-1.524, 9.103, 10.718], [-3.045, 3.039, 10.757], [-4.557, 9.19, 10.725], [0.004, 3.071, 10.735], [-2.963, 12.19, 12.001], [-4.624, 6.042, 11.989], [-1.554, 6.03, 12.01], [1.546, 6.015, 12.036], [-3.094, 7.752, 11.948], [0.01, 7.746, 11.988], [-6.075, 7.873, 11.884], [-1.474, 1.64, 11.998], [3.128, 4.542, 12.26], [-1.523, 10.557, 12.206], [-0.019, 4.525, 12.306], [-3.111, 4.516, 12.309], [1.826, 6.165, 14.356], [-0.973, 3.072, 15.938], [0.067, 9.244, 15.919], [-1.814, 6.311, 14.27], [-6.021, 6.315, 14.006], [-3.4, 9.295, 15.438], [-0.068, 6.178, 17.745], [-2.707, 3.348, 20.061], [-2.188, 9.057, 18.954], [-3.789, 6.121, 17.466], [4.444, 6.139, 17.48], [1.955, 3.184, 17.772], [-2.079, 6.302, 21.305], [0.661, 8.21, 22.251], [-4.85, 8.318, 22.122], [-5.439, 5.663, 20.794], [2.346, 5.813, 20.793], [0.314, 2.483, 20.662]]}, "structure_relaxed_in_r2scan": {"lattice_angstrom": [[4.557, 6.128, 0.0], [-7.596, 6.128, 0.0], [2.287, -3.346, 35.201]], "species": ["O", "O", "O", "O", "O", "Ga", "Na", "Na", "Ga", "Ga", "O", "Ga", "O", "O", "Na", "O", "O", "Na", "O", "O", "O", "Ga", "Ga", "Ga", "Na", "Ga", "Na", "O", "O", "O", "O", "O", "O", "O", "O", "Ga", "Ga", "Ga", "Ga", "O", "O", "O", "O", "Ga", "Ga", "Ga", "Ga", "O", "O", "O", "O", "O", "O", "O", "O", "Ga", "Ga", "Ga", "Ga", "O", "O", "O", "O", "Ga", "Ga", "Ga", "Ga", "O", "O", "O", "O", "O", "O", "O", "O", "Ga", "Ga", "Ga", "Ga", "O", "O", "O", "O", "Ga", "Ga", "Ga", "Ga", "O", "O", "O", "O", "O", "O", "O", "O", "Ga", "Ga", "Ga", "Ga", "O", "O", "O", "O", "Ga", "Ga", "Ga", "Ga", "O", "O", "O", "O", "O", "O", "O", "O", "Ga", "Ga", "Ga", "Ga", "O", "O", "O", "O", "Ga", "Ga", "Ga", "Ga", "O", "O", "O", "O", "O", "O", "O", "O", "Ga", "Ga", "Ga", "Ga", "O", "O", "O", "O", "Ga", "Ga", "Ga", "Ga", "O", "O", "O", "O", "O", "O", "O", "O", "Ga", "Ga", "Ga", "Ga", "O", "O", "O", "O", "Ga", "Ga", "Ga", "Ga", "O", "O", "O", "O", "O", "O", "O", "O", "Na", "Na", "Na", "Na", "Na", "Na", "Na", "Na", "Na", "Na", "Na", "Na", "Na", "Na", "Na", "Na", "Na", "Na", "Na", "Na", "Na", "Na", "Na", "Na", "Na", "Na"], "cartesian_positions_angstrom": [[-4.021, 5.153, -13.715], [-0.864, 7.347, -13.404], [-5.896, 7.962, -13.386], [-1.289, 4.043, -12.946], [-2.927, 9.94, -12.21], [-2.973, 4.522, -12.369], [-3.009, 7.64, -12.253], [-1.656, 1.658, -12.165], [-0.313, 7.745, -11.75], [-6.057, 7.829, -11.62], [0.993, 9.035, -11.584], [-3.824, 10.096, -10.673], [-4.622, 8.385, -10.503], [3.068, 5.779, -10.767], [-0.522, 4.127, -10.787], [-5.933, 6.125, -10.784], [-2.96, 5.737, -10.857], [-1.087, 10.089, -10.52], [0.33, 6.19, -10.871], [-1.539, 8.038, -10.409], [-0.005, 2.002, -10.602], [-0.013, 0.335, -9.613], [-1.486, 6.496, -9.458], [-4.36, 6.35, -9.695], [-2.981, 3.158, -9.476], [1.625, 6.202, -9.561], [1.402, 2.652, -9.057], [-3.086, 10.712, -8.952], [-1.445, 4.721, -8.754], [-4.517, 4.694, -8.736], [1.529, 4.635, -8.668], [-3.048, 6.808, -8.228], [3.02, 6.87, -8.315], [0.075, 6.814, -8.195], [-6.187, 6.728, -8.149], [-1.476, 10.96, -7.498], [0.001, 4.864, -7.41], [3.021, 4.765, -7.417], [-3.037, 4.93, -7.393], [-4.632, 8.961, -7.183], [-3.02, 2.953, -7.193], [0.041, 2.882, -7.143], [-1.511, 9.052, -7.188], [-3.041, 8.102, -6.855], [0.012, 8.084, -6.831], [-1.515, 1.942, -6.847], [-6.103, 7.918, -6.71], [-3.051, 11.267, -6.319], [-4.566, 5.265, -6.24], [1.535, 5.245, -6.238], [-1.514, 5.26, -6.241], [0.005, 7.653, -5.053], [-1.511, 1.503, -5.066], [-3.043, 7.657, -5.068], [-6.083, 7.55, -4.971], [-3.038, 10.878, -4.484], [-4.557, 4.751, -4.484], [1.519, 4.751, -4.484], [-1.519, 4.751, -4.484], [0.0, 3.757, -4.196], [-4.557, 9.885, -4.196], [-3.038, 3.757, -4.196], [-1.519, 9.885, -4.196], [0.0, 1.848, -3.866], [-4.557, 7.976, -3.866], [1.519, 7.976, -3.866], [-1.519, 7.976, -3.866], [-3.038, 12.213, -3.178], [-4.557, 6.085, -3.178], [1.519, 6.085, -3.178], [-1.519, 6.085, -3.178], [0.0, 8.141, -2.462], [-1.519, 2.013, -2.462], [-3.038, 8.141, -2.462], [-6.076, 8.141, -2.462], [0.0, 6.251, -1.775], [3.038, 6.251, -1.775], [-3.038, 6.251, -1.775], [-6.076, 6.251, -1.775], [0.0, 4.341, -1.445], [3.038, 4.341, -1.445], [-3.038, 4.341, -1.445], [-1.519, 10.469, -1.445], [0.0, 9.476, -1.156], [-1.519, 3.348, -1.156], [-3.038, 9.476, -1.156], [1.519, 3.348, -1.156], [0.0, 0.476, -0.616], [-4.557, 6.604, -0.616], [1.519, 6.604, -0.616], [-1.519, 6.604, -0.616], [0.0, 9.008, 0.616], [-1.519, 2.88, 0.616], [-3.038, 9.008, 0.616], [1.519, 2.88, 0.616], [0.0, 0.008, 1.156], [-4.557, 6.136, 1.156], [1.519, 6.136, 1.156], [-1.519, 6.136, 1.156], [0.0, 5.143, 1.445], [3.038, 5.143, 1.445], [-3.038, 5.143, 1.445], [-6.076, 5.143, 1.445], [0.0, 3.233, 1.775], [-4.557, 9.361, 1.775], [-3.038, 3.233, 1.775], [-1.519, 9.361, 1.775], [0.0, 1.343, 2.462], [-4.557, 7.471, 2.462], [1.519, 7.471, 2.462], [-1.519, 7.471, 2.462], [0.0, 9.527, 3.178], [-1.519, 3.399, 3.178], [-3.038, 9.527, 3.178], [1.519, 3.399, 3.178], [0.0, 7.636, 3.866], [-1.519, 1.509, 3.866], [-3.038, 7.636, 3.866], [-6.076, 7.636, 3.866], [0.0, 5.727, 4.196], [3.038, 5.727, 4.196], [-3.038, 5.727, 4.196], [-6.076, 5.727, 4.196], [-4.557, 4.734, 4.484], [-1.519, 4.734, 4.484], [-3.038, 10.861, 4.484], [1.519, 4.734, 4.484], [0.0, 1.865, 5.012], [-4.557, 7.992, 5.011], [1.519, 7.987, 5.015], [-1.519, 7.987, 5.011], [-4.554, 4.268, 6.254], [-1.521, 4.274, 6.256], [-3.036, 10.401, 6.252], [1.52, 4.28, 6.255], [-1.522, 7.516, 6.794], [1.52, 7.522, 6.802], [-4.557, 7.52, 6.793], [0.005, 1.4, 6.796], [-6.075, 6.516, 7.041], [-3.041, 6.514, 7.055], [3.043, 6.527, 7.063], [-0.0, 6.521, 7.062], [-0.003, 4.621, 7.419], [-3.04, 4.612, 7.426], [3.044, 4.624, 7.414], [-1.516, 10.739, 7.419], [-1.519, 8.861, 8.067], [-4.55, 8.876, 8.062], [-3.04, 2.737, 8.085], [0.002, 2.75, 8.07], [-4.565, 4.766, 8.857], [-3.028, 10.908, 8.851], [-1.523, 4.777, 8.859], [1.531, 4.791, 8.849], [-3.036, 9.016, 9.499], [0.008, 9.006, 9.519], [1.523, 2.921, 9.481], [-1.521, 2.907, 9.54], [-6.068, 7.111, 9.709], [3.044, 7.096, 9.784], [-3.045, 7.076, 9.757], [0.011, 7.066, 9.788], [-7.575, 6.146, 10.136], [-4.571, 6.129, 10.142], [1.536, 6.118, 10.177], [-1.524, 6.125, 10.165], [-1.52, 9.13, 10.704], [-3.042, 3.062, 10.744], [-4.551, 9.205, 10.709], [0.012, 3.084, 10.72], [-2.957, 12.179, 11.984], [-4.617, 6.045, 11.992], [-1.546, 6.012, 12.016], [1.552, 6.004, 12.031], [-3.077, 7.747, 11.972], [0.016, 7.738, 12.015], [-6.064, 7.864, 11.866], [-1.473, 1.629, 12.029], [3.129, 4.525, 12.309], [-1.51, 10.55, 12.248], [-0.005, 4.497, 12.363], [-3.111, 4.5, 12.364], [1.808, 6.172, 14.397], [-1.064, 3.14, 16.01], [0.113, 9.2, 15.871], [-1.764, 6.289, 14.304], [-6.058, 6.348, 14.046], [-3.359, 9.319, 15.451], [-0.041, 6.206, 17.7], [-2.659, 3.317, 19.977], [-2.225, 9.045, 18.864], [-3.89, 6.111, 17.483], [4.29, 6.213, 17.453], [1.878, 3.239, 17.62], [-2.055, 6.346, 21.256], [0.64, 8.163, 22.156], [-4.844, 8.276, 22.01], [-5.399, 5.591, 20.718], [2.285, 5.756, 20.643], [0.33, 2.423, 20.531]]}}, {"contact_face": "(110)", "contact_strains_percent": [1.8, -3.3], "area_angstrom2": 74.5, "formula": "Ga64Na31O106", "electron_barrier_eV": -0.06, "hole_barrier_eV": 4.25, "interface_energy_J_per_m2": -2.25, "rough_electron_barriers_at_the_semiconductors_upper_and_lower_faces_from_the_field_in_its_middle_eV": [0.05, -0.17], "k_mesh": [4, 2, 1], "largest_force_eV_per_angstrom": 0.094, "relaxation_settled": true, "thickest_mixed_layer_angstrom": 4.3, "contact_atoms": 31, "contact_atoms_over_3.6_angstrom_from_the_semiconductors": 3, "structure_from_the_learned_potential": {"lattice_angstrom": [[-6.077, 0.0, 0.0], [0.0, -12.256, 0.0], [1.853, -0.372, 34.745]], "species": ["O", "O", "O", "Na", "Na", "Na", "Na", "Na", "O", "O", "Na", "Na", "Ga", "O", "O", "O", "O", "Ga", "Ga", "O", "O", "O", "O", "Ga", "Ga", "Ga", "Ga", "Ga", "O", "O", "O", "O", "O", "O", "O", "O", "Ga", "Ga", "Ga", "Ga", "O", "O", "O", "O", "Ga", "Ga", "Ga", "Ga", "O", "O", "O", "O", "O", "O", "O", "O", "Ga", "Ga", "Ga", "Ga", "O", "O", "O", "O", "Ga", "Ga", "Ga", "Ga", "O", "O", "O", "O", "O", "O", "O", "O", "Ga", "Ga", "Ga", "Ga", "O", "O", "O", "O", "Ga", "Ga", "Ga", "Ga", "O", "O", "O", "O", "O", "O", "O", "O", "Ga", "Ga", "Ga", "Ga", "O", "O", "O", "O", "Ga", "Ga", "Ga", "Ga", "O", "O", "O", "O", "O", "O", "O", "O", "Ga", "Ga", "Ga", "Ga", "O", "O", "O", "O", "Ga", "Ga", "Ga", "Ga", "O", "O", "O", "O", "O", "O", "O", "O", "Ga", "Ga", "Ga", "Ga", "O", "O", "O", "O", "Ga", "Ga", "Ga", "Ga", "O", "O", "O", "O", "O", "O", "O", "O", "Ga", "Ga", "Na", "Ga", "Ga", "O", "Na", "Na", "Ga", "O", "O", "O", "O", "O", "O", "Ga", "Na", "Ga", "Na", "Ga", "O", "Na", "O", "O", "O", "O", "O", "Na", "Na", "Na", "Na", "Na", "Na", "Na", "Na", "Na", "Na", "Na", "Na", "Na", "Na", "Na", "Na", "Na", "Na"], "cartesian_positions_angstrom": [[-4.358, -11.672, -14.325], [-0.033, -3.264, -13.624], [-1.318, -9.939, -12.942], [-3.254, -0.451, -12.46], [-5.122, -10.928, -12.324], [-4.558, -6.555, -12.38], [-4.497, -3.857, -12.313], [-1.352, -4.579, -12.13], [-2.731, -2.528, -12.101], [-4.484, -8.665, -12.148], [-0.435, -1.76, -11.753], [-1.009, -7.882, -10.902], [-1.554, -10.435, -11.24], [-5.99, -5.931, -10.818], [-2.884, -6.009, -10.894], [-1.528, -12.24, -10.781], [-4.601, -0.163, -10.69], [-4.476, -8.976, -10.341], [-2.905, -2.692, -10.281], [0.006, -10.053, -10.211], [-2.998, -10.091, -10.131], [-1.368, -3.729, -10.007], [-4.426, -3.758, -10.1], [-4.411, -5.782, -9.718], [-1.479, -5.674, -9.568], [-3.124, -11.948, -9.506], [0.058, -11.919, -9.501], [-5.883, -3.333, -9.096], [-4.524, -7.643, -8.992], [-2.997, -1.522, -8.823], [-1.419, -7.428, -8.768], [0.01, -1.531, -8.725], [-6.0, -5.185, -8.285], [-3.074, -5.48, -8.208], [-1.501, -11.69, -8.171], [-4.544, -11.663, -8.109], [-2.957, -7.409, -7.503], [-6.074, -7.523, -7.485], [-1.522, -1.282, -7.401], [-4.575, -1.242, -7.341], [-4.651, -3.209, -7.197], [-3.006, -9.337, -7.215], [-6.053, -9.401, -7.224], [-1.508, -3.231, -7.127], [-1.507, -10.347, -6.851], [-3.08, -4.198, -6.862], [-4.515, -10.29, -6.798], [-0.052, -4.293, -6.659], [-4.559, -7.091, -6.352], [-3.04, -0.94, -6.27], [-1.474, -7.006, -6.263], [-0.02, -0.888, -6.24], [-4.548, -10.775, -5.046], [-3.057, -4.612, -5.079], [-1.52, -10.76, -5.064], [0.002, -4.726, -4.96], [-4.557, -7.505, -4.484], [-3.038, -1.377, -4.484], [-1.519, -7.505, -4.484], [0.0, -1.377, -4.484], [-4.557, -2.371, -4.196], [-3.038, -8.498, -4.196], [-1.519, -2.371, -4.196], [0.0, -8.498, -4.196], [-4.557, -4.28, -3.866], [-3.038, -10.408, -3.866], [-1.519, -4.28, -3.866], [0.0, -10.408, -3.866], [-4.557, -6.171, -3.178], [-3.038, -0.043, -3.178], [-1.519, -6.171, -3.178], [0.0, -0.043, -3.178], [-4.557, -10.242, -2.462], [-3.038, -4.115, -2.462], [-1.519, -10.242, -2.462], [0.0, -4.115, -2.462], [-4.557, -12.133, -1.775], [-3.038, -6.005, -1.775], [-1.519, -12.133, -1.775], [0.0, -6.005, -1.775], [-4.557, -1.787, -1.445], [-3.038, -7.915, -1.445], [-1.519, -1.787, -1.445], [0.0, -7.915, -1.445], [-4.557, -8.908, -1.156], [-3.038, -2.78, -1.156], [-1.519, -8.908, -1.156], [0.0, -2.78, -1.156], [-4.557, -5.652, -0.616], [-3.038, -11.78, -0.616], [-1.519, -5.652, -0.616], [0.0, -11.78, -0.616], [-4.557, -9.376, 0.616], [-3.038, -3.248, 0.616], [-1.519, -9.376, 0.616], [0.0, -3.248, 0.616], [-4.557, -6.119, 1.156], [-3.038, -12.247, 1.156], [-1.519, -6.119, 1.156], [0.0, -12.247, 1.156], [-4.557, -0.985, 1.445], [-3.038, -7.113, 1.445], [-1.519, -0.985, 1.445], [0.0, -7.113, 1.445], [-4.557, -2.894, 1.775], [-3.038, -9.022, 1.775], [-1.519, -2.894, 1.775], [0.0, -9.022, 1.775], [-4.557, -4.785, 2.462], [-3.038, -10.913, 2.462], [-1.519, -4.785, 2.462], [0.0, -10.913, 2.462], [-4.557, -8.857, 3.178], [-3.038, -2.729, 3.178], [-1.519, -8.857, 3.178], [0.0, -2.729, 3.178], [-4.557, -10.747, 3.866], [-3.038, -4.619, 3.866], [-1.519, -10.747, 3.866], [0.0, -4.619, 3.866], [-4.557, -0.401, 4.196], [-3.038, -6.529, 4.196], [-1.519, -0.401, 4.196], [0.0, -6.529, 4.196], [-4.557, -7.522, 4.484], [-3.038, -1.394, 4.484], [-1.519, -7.522, 4.484], [0.0, -1.394, 4.484], [-4.558, -4.296, 5.061], [-3.041, -10.398, 5.087], [-1.515, -4.23, 5.005], [0.009, -10.384, 5.062], [-4.559, -7.896, 6.337], [-3.02, -1.859, 6.246], [-1.557, -8.047, 6.242], [-0.018, -1.863, 6.246], [-6.036, -10.901, 6.798], [-4.549, -4.728, 6.835], [-3.032, -10.854, 6.862], [-1.523, -4.556, 6.764], [-2.979, -5.641, 7.203], [-6.121, -5.656, 7.193], [-4.541, -11.822, 7.288], [-1.493, -11.748, 7.307], [-0.076, -7.569, 7.335], [-4.563, -1.561, 7.406], [-3.011, -7.545, 7.469], [-1.511, -1.518, 7.46], [-4.536, -3.42, 8.135], [-5.929, -9.528, 8.157], [-1.548, -3.421, 8.236], [-3.061, -9.558, 8.308], [-1.506, -7.552, 8.731], [-0.006, -1.348, 8.751], [-3.018, -1.306, 8.74], [-4.332, -7.26, 9.004], [-1.375, -9.331, 9.312], [-5.998, -2.994, 9.768], [-4.569, -12.291, 9.765], [-4.602, -9.034, 9.551], [-3.175, -3.04, 9.505], [-5.834, -4.807, 10.329], [-1.348, -5.503, 9.168], [-1.514, -0.505, 10.038], [-4.427, -5.947, 10.418], [-2.928, -4.713, 10.442], [-0.052, -8.551, 10.682], [-4.51, -2.383, 10.758], [-1.442, -10.732, 10.598], [-4.24, -10.315, 10.878], [-1.344, -2.576, 11.129], [-2.787, -10.538, 12.02], [-3.221, -1.582, 12.189], [-0.119, -9.986, 11.87], [-5.03, -4.139, 12.39], [-1.982, -4.137, 12.038], [-4.066, -6.669, 12.033], [-1.974, -7.269, 11.449], [-1.76, -9.174, 12.784], [-2.648, -11.953, 13.185], [-1.042, -5.413, 12.952], [-3.016, -3.47, 13.481], [-5.666, -11.075, 13.182], [-1.171, -4.151, 14.855], [-3.052, -6.124, 13.892], [0.159, -7.274, 13.01], [-4.142, -10.902, 14.65], [-0.454, -13.107, 12.794], [-3.126, -1.542, 14.78], [-1.392, -6.682, 18.005], [-4.547, -8.275, 17.219], [-1.234, -10.486, 14.586], [-3.048, -11.679, 18.25], [-0.213, -1.316, 17.052], [-4.103, -4.076, 16.718], [-0.812, -8.643, 21.311], [-3.683, -9.636, 20.65], [-0.417, -11.37, 20.026], [-3.331, -1.881, 20.061], [-0.223, -3.166, 20.483], [-4.128, -5.346, 19.701]]}, "structure_relaxed_in_r2scan": {"lattice_angstrom": [[-6.077, 0.0, 0.0], [0.0, -12.256, 0.0], [1.818, -0.372, 34.774]], "species": ["O", "O", "O", "Na", "Na", "Na", "Na", "Na", "O", "O", "Na", "Na", "Ga", "O", "O", "O", "O", "Ga", "Ga", "O", "O", "O", "O", "Ga", "Ga", "Ga", "Ga", "Ga", "O", "O", "O", "O", "O", "O", "O", "O", "Ga", "Ga", "Ga", "Ga", "O", "O", "O", "O", "Ga", "Ga", "Ga", "Ga", "O", "O", "O", "O", "O", "O", "O", "O", "Ga", "Ga", "Ga", "Ga", "O", "O", "O", "O", "Ga", "Ga", "Ga", "Ga", "O", "O", "O", "O", "O", "O", "O", "O", "Ga", "Ga", "Ga", "Ga", "O", "O", "O", "O", "Ga", "Ga", "Ga", "Ga", "O", "O", "O", "O", "O", "O", "O", "O", "Ga", "Ga", "Ga", "Ga", "O", "O", "O", "O", "Ga", "Ga", "Ga", "Ga", "O", "O", "O", "O", "O", "O", "O", "O", "Ga", "Ga", "Ga", "Ga", "O", "O", "O", "O", "Ga", "Ga", "Ga", "Ga", "O", "O", "O", "O", "O", "O", "O", "O", "Ga", "Ga", "Ga", "Ga", "O", "O", "O", "O", "Ga", "Ga", "Ga", "Ga", "O", "O", "O", "O", "O", "O", "O", "O", "Ga", "Ga", "Na", "Ga", "Ga", "O", "Na", "Na", "Ga", "O", "O", "O", "O", "O", "O", "Ga", "Na", "Ga", "Na", "Ga", "O", "Na", "O", "O", "O", "O", "O", "Na", "Na", "Na", "Na", "Na", "Na", "Na", "Na", "Na", "Na", "Na", "Na", "Na", "Na", "Na", "Na", "Na", "Na"], "cartesian_positions_angstrom": [[-4.164, -11.421, -14.219], [0.028, -2.988, -13.587], [-1.443, -9.787, -12.762], [-3.281, -0.359, -12.446], [-5.364, -10.842, -12.403], [-4.237, -6.55, -12.541], [-4.443, -3.727, -12.371], [-1.245, -4.452, -12.217], [-2.671, -2.439, -12.037], [-4.801, -8.578, -12.072], [-0.458, -1.601, -11.823], [-1.0, -7.629, -11.667], [-1.636, -10.247, -11.051], [-5.902, -5.922, -10.831], [-2.805, -6.029, -10.882], [-1.61, -12.125, -10.718], [-4.702, -0.136, -10.687], [-4.637, -8.928, -10.303], [-2.861, -2.702, -10.262], [-0.07, -10.036, -10.037], [-3.166, -10.058, -10.05], [-1.36, -3.77, -9.982], [-4.378, -3.773, -10.086], [-4.333, -5.786, -9.763], [-1.381, -5.754, -9.632], [-3.215, -11.945, -9.54], [-0.015, -11.907, -9.485], [-5.865, -3.354, -9.143], [-4.52, -7.61, -8.93], [-3.018, -1.514, -8.807], [-1.387, -7.462, -8.776], [-0.009, -1.561, -8.71], [-6.002, -5.183, -8.264], [-3.063, -5.505, -8.188], [-1.504, -11.702, -8.107], [-4.567, -11.68, -8.078], [-2.938, -7.399, -7.529], [-6.043, -7.503, -7.504], [-1.54, -1.286, -7.403], [-4.582, -1.258, -7.355], [-4.644, -3.215, -7.163], [-2.994, -9.321, -7.155], [-6.04, -9.371, -7.139], [-1.539, -3.226, -7.075], [-1.492, -10.334, -6.847], [-3.09, -4.226, -6.865], [-4.504, -10.295, -6.804], [-0.066, -4.278, -6.669], [-4.548, -7.075, -6.319], [-3.055, -0.943, -6.253], [-1.464, -7.0, -6.253], [-0.022, -0.91, -6.228], [-4.546, -10.764, -5.029], [-3.056, -4.608, -5.055], [-1.518, -10.752, -5.041], [0.001, -4.698, -4.954], [-4.557, -7.505, -4.484], [-3.038, -1.377, -4.484], [-1.519, -7.505, -4.484], [0.0, -1.377, -4.484], [-4.557, -2.371, -4.196], [-3.038, -8.498, -4.196], [-1.519, -2.371, -4.196], [0.0, -8.498, -4.196], [-4.557, -4.28, -3.866], [-3.038, -10.408, -3.866], [-1.519, -4.28, -3.866], [0.0, -10.408, -3.866], [-4.557, -6.171, -3.178], [-3.038, -0.043, -3.178], [-1.519, -6.171, -3.178], [0.0, -0.043, -3.178], [-4.557, -10.242, -2.462], [-3.038, -4.115, -2.462], [-1.519, -10.242, -2.462], [0.0, -4.115, -2.462], [-4.557, -12.133, -1.775], [-3.038, -6.005, -1.775], [-1.519, -12.133, -1.775], [0.0, -6.005, -1.775], [-4.557, -1.787, -1.445], [-3.038, -7.915, -1.445], [-1.519, -1.787, -1.445], [0.0, -7.915, -1.445], [-4.557, -8.908, -1.156], [-3.038, -2.78, -1.156], [-1.519, -8.908, -1.156], [0.0, -2.78, -1.156], [-4.557, -5.652, -0.616], [-3.038, -11.78, -0.616], [-1.519, -5.652, -0.616], [0.0, -11.78, -0.616], [-4.557, -9.376, 0.616], [-3.038, -3.248, 0.616], [-1.519, -9.376, 0.616], [0.0, -3.248, 0.616], [-4.557, -6.119, 1.156], [-3.038, -12.247, 1.156], [-1.519, -6.119, 1.156], [0.0, -12.247, 1.156], [-4.557, -0.985, 1.445], [-3.038, -7.113, 1.445], [-1.519, -0.985, 1.445], [0.0, -7.113, 1.445], [-4.557, -2.894, 1.775], [-3.038, -9.022, 1.775], [-1.519, -2.894, 1.775], [0.0, -9.022, 1.775], [-4.557, -4.785, 2.462], [-3.038, -10.913, 2.462], [-1.519, -4.785, 2.462], [0.0, -10.913, 2.462], [-4.557, -8.857, 3.178], [-3.038, -2.729, 3.178], [-1.519, -8.857, 3.178], [0.0, -2.729, 3.178], [-4.557, -10.747, 3.866], [-3.038, -4.619, 3.866], [-1.519, -10.747, 3.866], [0.0, -4.619, 3.866], [-4.557, -0.401, 4.196], [-3.038, -6.529, 4.196], [-1.519, -0.401, 4.196], [0.0, -6.529, 4.196], [-4.557, -7.522, 4.484], [-3.038, -1.394, 4.484], [-1.519, -7.522, 4.484], [0.0, -1.394, 4.484], [-4.557, -4.304, 5.046], [-3.044, -10.409, 5.064], [-1.517, -4.23, 4.973], [0.011, -10.4, 5.035], [-4.554, -7.924, 6.29], [-3.015, -1.863, 6.24], [-1.521, -8.028, 6.228], [0.002, -1.864, 6.242], [-6.039, -10.89, 6.797], [-4.546, -4.696, 6.857], [-3.034, -10.852, 6.861], [-1.522, -4.548, 6.737], [-2.979, -5.643, 7.137], [-6.121, -5.643, 7.139], [-4.539, -11.828, 7.24], [-1.497, -11.765, 7.229], [-0.035, -7.549, 7.375], [-4.545, -1.563, 7.45], [-3.013, -7.559, 7.428], [-1.502, -1.513, 7.498], [-4.509, -3.406, 8.162], [-5.963, -9.526, 8.123], [-1.526, -3.414, 8.178], [-3.066, -9.532, 8.245], [-1.547, -7.522, 8.708], [-0.01, -1.337, 8.768], [-2.998, -1.286, 8.756], [-4.448, -7.269, 8.85], [-1.393, -9.316, 9.299], [-5.988, -3.03, 9.75], [-4.563, -12.331, 9.852], [-4.63, -9.019, 9.538], [-3.104, -3.005, 9.627], [-5.862, -4.85, 10.288], [-1.42, -5.459, 9.123], [-1.495, -0.536, 10.255], [-4.471, -6.001, 10.377], [-3.001, -4.79, 10.428], [-0.079, -8.505, 10.604], [-4.532, -2.404, 10.77], [-1.468, -10.669, 10.598], [-4.285, -10.302, 10.813], [-1.517, -2.722, 10.923], [-2.871, -10.412, 12.012], [-3.399, -1.588, 12.413], [-0.2, -9.848, 11.884], [-5.096, -4.131, 12.454], [-2.079, -4.213, 12.054], [-4.027, -6.934, 11.834], [-1.776, -7.065, 11.22], [-1.84, -9.013, 12.713], [-2.671, -11.88, 13.032], [-1.078, -5.514, 12.844], [-3.055, -3.527, 13.46], [-5.626, -10.647, 13.323], [-1.427, -4.52, 14.831], [-2.777, -7.118, 13.657], [0.302, -7.22, 13.139], [-4.085, -11.235, 14.712], [-0.615, -12.662, 13.51], [-3.213, -2.135, 15.253], [-1.158, -6.638, 18.252], [-4.291, -8.289, 17.079], [-1.169, -9.946, 14.755], [-2.848, -11.388, 18.394], [-0.061, -1.613, 17.129], [-4.508, -4.939, 16.174], [-1.552, -9.639, 21.102], [-4.297, -9.094, 20.602], [-0.142, -11.672, 19.994], [-3.326, -1.612, 20.042], [-0.223, -3.03, 20.474], [-3.886, -4.77, 19.503]]}}, {"contact_face": "(110)", "contact_strains_percent": [4.8, -6.0], "area_angstrom2": 74.5, "formula": "Ga64Na30O106", "electron_barrier_eV": 1.48, "hole_barrier_eV": 2.71, "interface_energy_J_per_m2": -2.3, "k_mesh": [4, 4, 1], "largest_force_eV_per_angstrom": 0.123, "relaxation_settled": true, "thickest_mixed_layer_angstrom": 3.8, "contact_atoms": 30, "contact_atoms_over_3.6_angstrom_from_the_semiconductors": 3, "structure_from_the_learned_potential": {"lattice_angstrom": [[4.557, 6.128, 0.0], [-7.596, 6.128, 0.0], [-2.385, 3.702, 34.629]], "species": ["O", "O", "Na", "Na", "Na", "Na", "Na", "Na", "Na", "Na", "O", "O", "O", "O", "Na", "Na", "Na", "O", "O", "O", "O", "Ga", "Ga", "Ga", "Ga", "O", "O", "O", "O", "Ga", "Ga", "Ga", "Ga", "O", "O", "O", "O", "O", "O", "O", "O", "Ga", "Ga", "Ga", "Ga", "O", "O", "O", "O", "Ga", "Ga", "Ga", "Ga", "O", "O", "O", "O", "O", "O", "O", "O", "Ga", "Ga", "Ga", "Ga", "O", "O", "O", "O", "Ga", "Ga", "Ga", "Ga", "O", "O", "O", "O", "O", "O", "O", "O", "Ga", "Ga", "Ga", "Ga", "O", "O", "O", "O", "Ga", "Ga", "Ga", "Ga", "O", "O", "O", "O", "O", "O", "O", "O", "Ga", "Ga", "Ga", "Ga", "O", "O", "O", "O", "Ga", "Ga", "Ga", "Ga", "O", "O", "O", "O", "O", "O", "O", "O", "Ga", "Ga", "Ga", "Ga", "O", "O", "O", "O", "Ga", "Ga", "Ga", "Ga", "O", "O", "O", "O", "O", "O", "O", "O", "Ga", "Ga", "Ga", "Ga", "O", "O", "O", "O", "Ga", "Ga", "Ga", "Ga", "O", "O", "O", "O", "O", "O", "O", "O", "Ga", "Ga", "Ga", "Ga", "O", "O", "O", "O", "Ga", "Ga", "Ga", "Ga", "O", "O", "O", "O", "Na", "O", "Na", "Na", "Na", "O", "O", "O", "Na", "Na", "Na", "Na", "Na", "Na", "Na", "Na", "Na", "Na", "Na", "Na", "Na", "Na", "Na"], "cartesian_positions_angstrom": [[-0.477, 3.193, -15.671], [-4.592, 8.794, -15.585], [1.291, 3.123, -14.245], [-3.004, 9.247, -14.204], [-2.045, 3.227, -14.187], [-5.993, 4.945, -12.34], [3.025, 4.958, -12.275], [-0.051, 4.947, -12.267], [-3.069, 4.984, -12.24], [-1.431, 7.867, -12.024], [1.5, 3.443, -12.006], [-3.019, 9.591, -12.018], [0.033, 9.583, -11.927], [-1.552, 3.416, -11.989], [-0.024, 1.707, -11.935], [1.464, 7.84, -11.904], [-4.553, 7.842, -11.955], [-6.076, 6.437, -10.769], [0.002, 6.433, -10.745], [3.032, 6.445, -10.751], [-3.04, 6.476, -10.746], [1.514, 3.348, -10.137], [-3.022, 9.473, -10.152], [0.006, 9.476, -10.093], [-1.532, 3.33, -10.12], [-1.518, 8.514, -9.754], [-0.0, 2.385, -9.761], [-4.556, 8.53, -9.779], [1.519, 8.502, -9.71], [0.004, 0.445, -9.517], [-1.524, 6.586, -9.519], [1.517, 6.573, -9.496], [-4.559, 6.591, -9.512], [1.517, 4.707, -8.873], [-1.526, 4.711, -8.879], [-3.034, 10.836, -8.884], [-4.557, 4.723, -8.852], [-6.078, 6.744, -8.095], [3.042, 6.73, -8.085], [-0.002, 6.733, -8.081], [-3.041, 6.742, -8.085], [3.04, 4.86, -7.405], [-3.042, 4.87, -7.4], [-0.005, 4.864, -7.403], [-1.516, 10.994, -7.404], [-0.004, 2.958, -7.089], [-1.516, 9.088, -7.083], [-4.558, 9.085, -7.092], [-3.039, 2.963, -7.069], [-6.079, 8.086, -6.796], [-1.522, 1.953, -6.794], [0.001, 8.082, -6.791], [-3.036, 8.087, -6.795], [-3.037, 11.338, -6.267], [-4.56, 5.225, -6.258], [1.519, 5.21, -6.266], [-1.521, 5.216, -6.263], [-0.0, 7.604, -5.024], [-1.519, 1.479, -5.026], [-3.038, 7.612, -5.026], [-6.077, 7.611, -5.028], [-3.038, 10.878, -4.484], [-4.557, 4.751, -4.484], [1.519, 4.751, -4.484], [-1.519, 4.751, -4.484], [0.0, 3.757, -4.196], [-4.557, 9.885, -4.196], [-3.038, 3.757, -4.196], [-1.519, 9.885, -4.196], [0.0, 1.848, -3.866], [-4.557, 7.976, -3.866], [1.519, 7.976, -3.866], [-1.519, 7.976, -3.866], [-3.038, 12.213, -3.178], [-4.557, 6.085, -3.178], [1.519, 6.085, -3.178], [-1.519, 6.085, -3.178], [0.0, 8.141, -2.462], [-1.519, 2.013, -2.462], [-3.038, 8.141, -2.462], [-6.076, 8.141, -2.462], [0.0, 6.251, -1.775], [3.038, 6.251, -1.775], [-3.038, 6.251, -1.775], [-6.076, 6.251, -1.775], [0.0, 4.341, -1.445], [3.038, 4.341, -1.445], [-3.038, 4.341, -1.445], [-1.519, 10.469, -1.445], [0.0, 9.476, -1.156], [-1.519, 3.348, -1.156], [-3.038, 9.476, -1.156], [1.519, 3.348, -1.156], [0.0, 0.476, -0.616], [-4.557, 6.604, -0.616], [1.519, 6.604, -0.616], [-1.519, 6.604, -0.616], [0.0, 9.008, 0.616], [-1.519, 2.88, 0.616], [-3.038, 9.008, 0.616], [1.519, 2.88, 0.616], [0.0, 0.008, 1.156], [-4.557, 6.136, 1.156], [1.519, 6.136, 1.156], [-1.519, 6.136, 1.156], [0.0, 5.143, 1.445], [3.038, 5.143, 1.445], [-3.038, 5.143, 1.445], [-6.076, 5.143, 1.445], [0.0, 3.233, 1.775], [-4.557, 9.361, 1.775], [-3.038, 3.233, 1.775], [-1.519, 9.361, 1.775], [0.0, 1.343, 2.462], [-4.557, 7.471, 2.462], [1.519, 7.471, 2.462], [-1.519, 7.471, 2.462], [0.0, 9.527, 3.178], [-1.519, 3.399, 3.178], [-3.038, 9.527, 3.178], [1.519, 3.399, 3.178], [0.0, 7.636, 3.866], [-1.519, 1.509, 3.866], [-3.038, 7.636, 3.866], [-6.076, 7.636, 3.866], [0.0, 5.727, 4.196], [3.038, 5.727, 4.196], [-3.038, 5.727, 4.196], [-6.076, 5.727, 4.196], [-4.557, 4.734, 4.484], [-1.519, 4.734, 4.484], [-3.038, 10.861, 4.484], [1.519, 4.734, 4.484], [0.0, 1.879, 5.026], [-4.557, 8.009, 5.024], [1.52, 8.002, 5.027], [-1.519, 8.004, 5.024], [-4.556, 4.262, 6.26], [-1.52, 4.273, 6.267], [-3.038, 10.402, 6.264], [1.519, 4.28, 6.267], [-4.555, 7.529, 6.791], [-1.519, 7.521, 6.79], [0.004, 1.404, 6.795], [1.522, 7.524, 6.795], [-3.039, 6.521, 7.077], [-6.074, 6.526, 7.076], [0.001, 6.525, 7.088], [3.043, 6.53, 7.094], [-1.516, 10.746, 7.401], [3.041, 4.625, 7.406], [-3.041, 4.616, 7.406], [-0.002, 4.623, 7.41], [-4.554, 8.881, 8.076], [-1.52, 8.868, 8.077], [-0.002, 2.754, 8.085], [-3.038, 2.739, 8.089], [-4.566, 4.759, 8.856], [-3.026, 10.905, 8.876], [1.525, 4.786, 8.872], [-1.53, 4.776, 8.88], [-3.041, 9.025, 9.497], [1.517, 2.918, 9.503], [0.0, 9.012, 9.504], [-1.522, 2.91, 9.527], [-3.052, 7.089, 9.743], [-6.074, 7.111, 9.737], [-0.0, 7.074, 9.773], [3.046, 7.096, 9.785], [-4.568, 6.123, 10.111], [-3.021, 12.274, 10.136], [1.527, 6.136, 10.153], [-1.536, 6.141, 10.15], [-4.556, 9.193, 10.733], [-1.523, 9.124, 10.731], [0.004, 3.063, 10.749], [-3.047, 3.039, 10.754], [-3.126, 7.763, 11.939], [-4.584, 6.005, 11.956], [-6.031, 7.814, 11.926], [-1.472, 1.646, 11.978], [-0.004, 7.762, 11.958], [-2.989, 12.171, 12.004], [1.529, 6.051, 12.025], [-1.55, 6.049, 12.02], [3.073, 4.542, 12.277], [-1.5, 10.598, 12.227], [-0.005, 4.537, 12.306], [-3.076, 4.506, 12.32], [-1.964, 6.445, 14.249], [-6.748, 6.258, 14.184], [1.625, 6.329, 14.339], [-4.532, 9.192, 15.613], [-0.796, 3.187, 15.645], [1.03, 8.074, 17.708], [-1.196, 5.975, 17.82], [-4.175, 5.888, 17.466], [-0.064, 0.454, 17.802], [-2.723, 9.07, 18.597], [1.32, 4.3, 18.74]]}, "structure_relaxed_in_r2scan": {"lattice_angstrom": [[4.557, 6.128, 0.0], [-7.596, 6.128, 0.0], [-2.595, 3.566, 34.647]], "species": ["O", "O", "Na", "Na", "Na", "Na", "Na", "Na", "Na", "Na", "O", "O", "O", "O", "Na", "Na", "Na", "O", "O", "O", "O", "Ga", "Ga", "Ga", "Ga", "O", "O", "O", "O", "Ga", "Ga", "Ga", "Ga", "O", "O", "O", "O", "O", "O", "O", "O", "Ga", "Ga", "Ga", "Ga", "O", "O", "O", "O", "Ga", "Ga", "Ga", "Ga", "O", "O", "O", "O", "O", "O", "O", "O", "Ga", "Ga", "Ga", "Ga", "O", "O", "O", "O", "Ga", "Ga", "Ga", "Ga", "O", "O", "O", "O", "O", "O", "O", "O", "Ga", "Ga", "Ga", "Ga", "O", "O", "O", "O", "Ga", "Ga", "Ga", "Ga", "O", "O", "O", "O", "O", "O", "O", "O", "Ga", "Ga", "Ga", "Ga", "O", "O", "O", "O", "Ga", "Ga", "Ga", "Ga", "O", "O", "O", "O", "O", "O", "O", "O", "Ga", "Ga", "Ga", "Ga", "O", "O", "O", "O", "Ga", "Ga", "Ga", "Ga", "O", "O", "O", "O", "O", "O", "O", "O", "Ga", "Ga", "Ga", "Ga", "O", "O", "O", "O", "Ga", "Ga", "Ga", "Ga", "O", "O", "O", "O", "O", "O", "O", "O", "Ga", "Ga", "Ga", "Ga", "O", "O", "O", "O", "Ga", "Ga", "Ga", "Ga", "O", "O", "O", "O", "Na", "O", "Na", "Na", "Na", "O", "O", "O", "Na", "Na", "Na", "Na", "Na", "Na", "Na", "Na", "Na", "Na", "Na", "Na", "Na", "Na", "Na"], "cartesian_positions_angstrom": [[-0.264, 3.381, -15.725], [-4.363, 8.876, -15.575], [1.462, 3.136, -14.276], [-2.748, 9.286, -14.189], [-1.853, 3.15, -14.254], [-6.038, 4.98, -12.28], [3.024, 4.97, -12.324], [-0.043, 4.96, -12.315], [-3.102, 4.965, -12.292], [-1.475, 7.853, -11.945], [1.495, 3.451, -12.004], [-3.029, 9.594, -11.99], [-0.02, 9.589, -11.921], [-1.564, 3.437, -12.01], [-0.038, 1.714, -11.954], [1.435, 7.848, -11.96], [-4.555, 7.873, -11.971], [-6.089, 6.458, -10.744], [-0.016, 6.418, -10.738], [3.025, 6.43, -10.747], [-3.052, 6.448, -10.748], [1.501, 3.352, -10.146], [-3.04, 9.48, -10.135], [-0.015, 9.475, -10.094], [-1.549, 3.344, -10.147], [-1.537, 8.509, -9.733], [-0.022, 2.398, -9.773], [-4.569, 8.531, -9.773], [1.507, 8.504, -9.739], [-0.013, 0.46, -9.513], [-1.535, 6.577, -9.51], [1.508, 6.574, -9.515], [-4.569, 6.594, -9.514], [1.51, 4.708, -8.866], [-1.539, 4.707, -8.871], [-3.041, 10.844, -8.866], [-4.569, 4.722, -8.844], [-6.086, 6.752, -8.087], [3.033, 6.74, -8.084], [-0.01, 6.736, -8.08], [-3.049, 6.745, -8.084], [3.035, 4.872, -7.412], [-3.047, 4.874, -7.407], [-0.006, 4.869, -7.413], [-1.522, 11.007, -7.408], [-0.007, 2.966, -7.082], [-1.52, 9.099, -7.068], [-4.559, 9.095, -7.082], [-3.046, 2.967, -7.07], [-6.08, 8.098, -6.798], [-1.526, 1.965, -6.8], [-0.005, 8.089, -6.796], [-3.04, 8.096, -6.798], [-3.042, 11.34, -6.261], [-4.562, 5.22, -6.255], [1.516, 5.206, -6.262], [-1.524, 5.208, -6.262], [-0.001, 7.618, -5.022], [-1.52, 1.494, -5.025], [-3.039, 7.623, -5.025], [-6.078, 7.626, -5.025], [-3.038, 10.878, -4.484], [-4.557, 4.751, -4.484], [1.519, 4.751, -4.484], [-1.519, 4.751, -4.484], [0.0, 3.757, -4.196], [-4.557, 9.885, -4.196], [-3.038, 3.757, -4.196], [-1.519, 9.885, -4.196], [0.0, 1.848, -3.866], [-4.557, 7.976, -3.866], [1.519, 7.976, -3.866], [-1.519, 7.976, -3.866], [-3.038, 12.213, -3.178], [-4.557, 6.085, -3.178], [1.519, 6.085, -3.178], [-1.519, 6.085, -3.178], [0.0, 8.141, -2.462], [-1.519, 2.013, -2.462], [-3.038, 8.141, -2.462], [-6.076, 8.141, -2.462], [0.0, 6.251, -1.775], [3.038, 6.251, -1.775], [-3.038, 6.251, -1.775], [-6.076, 6.251, -1.775], [0.0, 4.341, -1.445], [3.038, 4.341, -1.445], [-3.038, 4.341, -1.445], [-1.519, 10.469, -1.445], [0.0, 9.476, -1.156], [-1.519, 3.348, -1.156], [-3.038, 9.476, -1.156], [1.519, 3.348, -1.156], [0.0, 0.476, -0.616], [-4.557, 6.604, -0.616], [1.519, 6.604, -0.616], [-1.519, 6.604, -0.616], [0.0, 9.008, 0.616], [-1.519, 2.88, 0.616], [-3.038, 9.008, 0.616], [1.519, 2.88, 0.616], [0.0, 0.008, 1.156], [-4.557, 6.136, 1.156], [1.519, 6.136, 1.156], [-1.519, 6.136, 1.156], [0.0, 5.143, 1.445], [3.038, 5.143, 1.445], [-3.038, 5.143, 1.445], [-6.076, 5.143, 1.445], [0.0, 3.233, 1.775], [-4.557, 9.361, 1.775], [-3.038, 3.233, 1.775], [-1.519, 9.361, 1.775], [0.0, 1.343, 2.462], [-4.557, 7.471, 2.462], [1.519, 7.471, 2.462], [-1.519, 7.471, 2.462], [0.0, 9.527, 3.178], [-1.519, 3.399, 3.178], [-3.038, 9.527, 3.178], [1.519, 3.399, 3.178], [0.0, 7.636, 3.866], [-1.519, 1.509, 3.866], [-3.038, 7.636, 3.866], [-6.076, 7.636, 3.866], [0.0, 5.727, 4.196], [3.038, 5.727, 4.196], [-3.038, 5.727, 4.196], [-6.076, 5.727, 4.196], [-4.557, 4.734, 4.484], [-1.519, 4.734, 4.484], [-3.038, 10.861, 4.484], [1.519, 4.734, 4.484], [0.0, 1.863, 5.025], [-4.557, 7.995, 5.022], [1.52, 7.987, 5.027], [-1.519, 7.991, 5.022], [-4.554, 4.268, 6.258], [-1.519, 4.277, 6.264], [-3.038, 10.408, 6.263], [1.519, 4.285, 6.266], [-4.556, 7.523, 6.793], [-1.521, 7.516, 6.793], [0.004, 1.395, 6.8], [1.52, 7.516, 6.8], [-3.04, 6.515, 7.068], [-6.072, 6.519, 7.071], [-0.002, 6.52, 7.084], [3.043, 6.525, 7.091], [-1.515, 10.74, 7.407], [3.04, 4.622, 7.413], [-3.038, 4.61, 7.412], [-0.002, 4.618, 7.417], [-4.555, 8.878, 8.074], [-1.516, 8.865, 8.076], [-0.001, 2.747, 8.084], [-3.034, 2.735, 8.091], [-4.558, 4.763, 8.848], [-3.026, 10.907, 8.868], [1.523, 4.783, 8.872], [-1.525, 4.775, 8.873], [-3.036, 9.032, 9.494], [1.519, 2.914, 9.504], [0.007, 9.015, 9.506], [-1.516, 2.9, 9.525], [-3.044, 7.098, 9.732], [-6.078, 7.108, 9.74], [0.014, 7.079, 9.779], [3.048, 7.088, 9.799], [-4.563, 6.134, 10.105], [-3.02, 12.265, 10.151], [1.531, 6.126, 10.172], [-1.527, 6.151, 10.136], [-4.552, 9.198, 10.724], [-1.517, 9.145, 10.724], [0.006, 3.06, 10.738], [-3.039, 3.037, 10.747], [-3.106, 7.779, 11.926], [-4.57, 6.026, 11.943], [-6.026, 7.801, 11.938], [-1.484, 1.636, 11.999], [0.005, 7.754, 11.97], [-2.988, 12.157, 12.014], [1.531, 6.038, 12.043], [-1.546, 6.064, 11.998], [3.072, 4.515, 12.308], [-1.469, 10.601, 12.254], [-0.028, 4.526, 12.304], [-3.067, 4.533, 12.268], [-1.984, 6.376, 14.201], [-6.901, 6.262, 14.204], [1.584, 6.101, 14.405], [-4.477, 9.142, 15.728], [-0.702, 3.167, 15.658], [1.154, 8.099, 17.904], [-1.167, 6.076, 17.753], [-4.182, 5.877, 17.519], [-0.172, 0.279, 17.688], [-2.586, 9.094, 18.679], [1.157, 4.229, 18.704]]}}, {"contact_face": "(100)", "contact_strains_percent": [2.6, 1.8], "area_angstrom2": 74.5, "formula": "Ga64Na31O105", "electron_barrier_eV": 1.83, "hole_barrier_eV": 2.36, "interface_energy_J_per_m2": -2.06, "k_mesh": [4, 2, 1], "largest_force_eV_per_angstrom": 0.067, "relaxation_settled": true, "thickest_mixed_layer_angstrom": 3.1, "contact_atoms": 31, "contact_atoms_over_3.6_angstrom_from_the_semiconductors": 7, "structure_from_the_learned_potential": {"lattice_angstrom": [[-6.077, 0.0, 0.0], [0.0, -12.256, 0.0], [-1.48, -3.077, 34.975]], "species": ["Na", "Na", "Na", "Na", "Na", "Na", "Na", "O", "O", "Na", "O", "Na", "O", "Na", "O", "O", "O", "O", "Ga", "Ga", "Ga", "Ga", "O", "O", "O", "O", "Ga", "Ga", "Ga", "Ga", "O", "O", "O", "O", "O", "O", "O", "O", "Ga", "Ga", "Ga", "Ga", "O", "O", "O", "O", "Ga", "Ga", "Ga", "Ga", "O", "O", "O", "O", "O", "O", "O", "O", "Ga", "Ga", "Ga", "Ga", "O", "O", "O", "O", "Ga", "Ga", "Ga", "Ga", "O", "O", "O", "O", "O", "O", "O", "O", "Ga", "Ga", "Ga", "Ga", "O", "O", "O", "O", "Ga", "Ga", "Ga", "Ga", "O", "O", "O", "O", "O", "O", "O", "O", "Ga", "Ga", "Ga", "Ga", "O", "O", "O", "O", "Ga", "Ga", "Ga", "Ga", "O", "O", "O", "O", "O", "O", "O", "O", "Ga", "Ga", "Ga", "Ga", "O", "O", "O", "O", "Ga", "Ga", "Ga", "Ga", "O", "O", "O", "O", "O", "O", "O", "O", "Ga", "Ga", "Ga", "Ga", "O", "O", "O", "O", "Ga", "Ga", "Ga", "Ga", "O", "O", "O", "O", "O", "O", "O", "O", "Ga", "Ga", "Ga", "Ga", "O", "O", "O", "O", "Ga", "Ga", "Ga", "Ga", "O", "O", "O", "O", "O", "O", "O", "Na", "Na", "O", "Na", "Na", "Na", "Na", "Na", "Na", "Na", "O", "Na", "Na", "Na", "Na", "Na", "Na", "Na", "Na", "Na", "Na", "Na", "Na"], "cartesian_positions_angstrom": [[-2.781, -3.011, -14.185], [-3.401, -9.029, -13.962], [-6.102, -7.361, -12.384], [-1.48, -1.163, -12.296], [-4.563, -1.194, -12.312], [-3.044, -7.206, -12.179], [-6.096, -10.467, -12.068], [-1.602, -8.81, -12.007], [-4.525, -8.807, -11.993], [-1.446, -4.397, -11.944], [-3.011, -2.696, -11.99], [-4.6, -4.368, -11.983], [-6.074, -2.66, -11.94], [-3.036, -10.628, -11.879], [0.005, -5.854, -10.774], [-1.529, -11.95, -10.744], [-4.562, -11.96, -10.75], [-3.028, -5.738, -10.721], [-1.539, -8.912, -10.147], [-4.56, -8.916, -10.134], [-3.026, -2.81, -10.128], [-6.068, -2.756, -10.105], [-6.089, -9.865, -9.799], [-1.498, -3.738, -9.724], [-3.049, -9.876, -9.733], [-4.56, -3.736, -9.738], [-6.082, -11.797, -9.54], [-1.505, -5.67, -9.508], [-4.562, -5.668, -9.521], [-3.045, -11.819, -9.492], [-1.525, -7.546, -8.879], [-4.554, -7.543, -8.88], [-3.039, -1.432, -8.868], [-6.078, -1.401, -8.843], [-6.076, -5.522, -8.088], [-1.524, -11.644, -8.083], [-4.557, -11.644, -8.085], [-3.038, -5.52, -8.071], [-3.038, -7.387, -7.407], [0.001, -7.396, -7.411], [-1.518, -1.26, -7.402], [-4.563, -1.261, -7.402], [0.002, -9.301, -7.1], [-1.52, -3.165, -7.064], [-3.038, -9.29, -7.072], [-4.561, -3.167, -7.069], [-4.555, -10.299, -6.796], [-1.52, -10.298, -6.797], [-0.002, -4.174, -6.794], [-3.04, -4.171, -6.791], [-4.561, -7.045, -6.264], [-3.041, -0.91, -6.262], [-1.514, -7.045, -6.264], [-0.001, -0.902, -6.255], [-4.558, -10.772, -5.025], [-3.039, -4.65, -5.021], [-1.518, -10.771, -5.026], [-0.0, -4.652, -5.024], [-4.557, -7.505, -4.484], [-3.038, -1.377, -4.484], [-1.519, -7.505, -4.484], [0.0, -1.377, -4.484], [-4.557, -2.371, -4.196], [-3.038, -8.498, -4.196], [-1.519, -2.371, -4.196], [0.0, -8.498, -4.196], [-4.557, -4.28, -3.866], [-3.038, -10.408, -3.866], [-1.519, -4.28, -3.866], [0.0, -10.408, -3.866], [-4.557, -6.171, -3.178], [-3.038, -0.043, -3.178], [-1.519, -6.171, -3.178], [0.0, -0.043, -3.178], [-4.557, -10.242, -2.462], [-3.038, -4.115, -2.462], [-1.519, -10.242, -2.462], [0.0, -4.115, -2.462], [-4.557, -12.133, -1.775], [-3.038, -6.005, -1.775], [-1.519, -12.133, -1.775], [0.0, -6.005, -1.775], [-4.557, -1.787, -1.445], [-3.038, -7.915, -1.445], [-1.519, -1.787, -1.445], [0.0, -7.915, -1.445], [-4.557, -8.908, -1.156], [-3.038, -2.78, -1.156], [-1.519, -8.908, -1.156], [0.0, -2.78, -1.156], [-4.557, -5.652, -0.616], [-3.038, -11.78, -0.616], [-1.519, -5.652, -0.616], [0.0, -11.78, -0.616], [-4.557, -9.376, 0.616], [-3.038, -3.248, 0.616], [-1.519, -9.376, 0.616], [0.0, -3.248, 0.616], [-4.557, -6.119, 1.156], [-3.038, -12.247, 1.156], [-1.519, -6.119, 1.156], [0.0, -12.247, 1.156], [-4.557, -0.985, 1.445], [-3.038, -7.113, 1.445], [-1.519, -0.985, 1.445], [0.0, -7.113, 1.445], [-4.557, -2.894, 1.775], [-3.038, -9.022, 1.775], [-1.519, -2.894, 1.775], [0.0, -9.022, 1.775], [-4.557, -4.785, 2.462], [-3.038, -10.913, 2.462], [-1.519, -4.785, 2.462], [0.0, -10.913, 2.462], [-4.557, -8.857, 3.178], [-3.038, -2.729, 3.178], [-1.519, -8.857, 3.178], [0.0, -2.729, 3.178], [-4.557, -10.747, 3.866], [-3.038, -4.619, 3.866], [-1.519, -10.747, 3.866], [0.0, -4.619, 3.866], [-4.557, -0.401, 4.196], [-3.038, -6.529, 4.196], [-1.519, -0.401, 4.196], [0.0, -6.529, 4.196], [-4.557, -7.522, 4.484], [-3.038, -1.394, 4.484], [-1.519, -7.522, 4.484], [0.0, -1.394, 4.484], [-4.556, -4.254, 5.025], [-3.039, -10.376, 5.027], [-1.518, -4.255, 5.026], [-0.001, -10.374, 5.022], [-4.553, -7.987, 6.262], [-3.043, -1.857, 6.262], [-1.515, -7.982, 6.268], [-0.002, -1.865, 6.254], [-4.551, -4.732, 6.793], [-1.511, -4.736, 6.794], [-0.004, -10.847, 6.793], [-3.041, -10.852, 6.802], [-1.521, -11.858, 7.068], [-4.562, -11.854, 7.074], [-6.068, -5.737, 7.085], [-3.033, -5.736, 7.083], [-1.521, -1.506, 7.398], [-4.564, -1.504, 7.399], [-3.034, -7.641, 7.409], [-6.07, -7.645, 7.413], [-1.524, -3.382, 8.073], [-4.561, -3.382, 8.078], [0.0, -9.509, 8.085], [-3.032, -9.503, 8.092], [-0.002, -1.352, 8.832], [-3.038, -1.348, 8.869], [-4.558, -7.493, 8.866], [-1.518, -7.478, 8.897], [-0.022, -3.219, 9.5], [-3.06, -3.214, 9.497], [-1.51, -9.355, 9.529], [-4.523, -9.358, 9.54], [-1.51, -11.285, 9.741], [-4.509, -11.291, 9.753], [-3.071, -5.155, 9.75], [-0.031, -5.162, 9.759], [-6.052, -12.239, 10.088], [-4.584, -6.124, 10.111], [-3.004, -0.001, 10.158], [-1.559, -6.103, 10.156], [-1.548, -3.084, 10.728], [-6.049, -9.252, 10.743], [-4.585, -3.063, 10.736], [-3.009, -9.191, 10.788], [-6.05, -0.121, 11.911], [-4.601, -6.242, 11.956], [-2.978, -0.114, 12.024], [-0.026, -4.454, 11.928], [-3.106, -4.438, 11.919], [-1.57, -6.165, 12.034], [-1.422, -10.647, 11.989], [-4.557, -10.691, 11.986], [-0.094, -7.742, 12.189], [-1.426, -1.634, 12.289], [-4.553, -1.577, 12.305], [-3.065, -7.756, 12.442], [-4.776, -6.158, 14.112], [-3.265, -7.338, 15.125], [-2.712, 0.075, 14.297], [-4.514, -9.137, 15.374], [-1.858, -5.827, 14.3], [-5.339, -3.109, 15.586], [-2.197, -2.481, 16.989], [-5.482, 0.136, 16.895], [-1.677, -8.504, 16.158], [-3.931, -6.26, 17.018], [-1.148, -5.492, 18.909], [-4.855, -2.806, 19.16], [-2.334, 0.861, 18.592], [-5.332, -9.003, 19.004]]}, "structure_relaxed_in_r2scan": {"lattice_angstrom": [[-6.077, 0.0, 0.0], [0.0, -12.256, 0.0], [-1.52, -3.101, 34.931]], "species": ["Na", "Na", "Na", "Na", "Na", "Na", "Na", "O", "O", "Na", "O", "Na", "O", "Na", "O", "O", "O", "O", "Ga", "Ga", "Ga", "Ga", "O", "O", "O", "O", "Ga", "Ga", "Ga", "Ga", "O", "O", "O", "O", "O", "O", "O", "O", "Ga", "Ga", "Ga", "Ga", "O", "O", "O", "O", "Ga", "Ga", "Ga", "Ga", "O", "O", "O", "O", "O", "O", "O", "O", "Ga", "Ga", "Ga", "Ga", "O", "O", "O", "O", "Ga", "Ga", "Ga", "Ga", "O", "O", "O", "O", "O", "O", "O", "O", "Ga", "Ga", "Ga", "Ga", "O", "O", "O", "O", "Ga", "Ga", "Ga", "Ga", "O", "O", "O", "O", "O", "O", "O", "O", "Ga", "Ga", "Ga", "Ga", "O", "O", "O", "O", "Ga", "Ga", "Ga", "Ga", "O", "O", "O", "O", "O", "O", "O", "O", "Ga", "Ga", "Ga", "Ga", "O", "O", "O", "O", "Ga", "Ga", "Ga", "Ga", "O", "O", "O", "O", "O", "O", "O", "O", "Ga", "Ga", "Ga", "Ga", "O", "O", "O", "O", "Ga", "Ga", "Ga", "Ga", "O", "O", "O", "O", "O", "O", "O", "O", "Ga", "Ga", "Ga", "Ga", "O", "O", "O", "O", "Ga", "Ga", "Ga", "Ga", "O", "O", "O", "O", "O", "O", "O", "Na", "Na", "O", "Na", "Na", "Na", "Na", "Na", "Na", "Na", "O", "Na", "Na", "Na", "Na", "Na", "Na", "Na", "Na", "Na", "Na", "Na", "Na"], "cartesian_positions_angstrom": [[-2.706, -2.994, -14.199], [-3.459, -9.03, -13.987], [-6.111, -7.352, -12.411], [-1.476, -1.151, -12.299], [-4.567, -1.192, -12.338], [-3.037, -7.2, -12.197], [-6.103, -10.465, -12.06], [-1.6, -8.806, -11.997], [-4.53, -8.795, -12.0], [-1.452, -4.408, -11.927], [-3.011, -2.692, -12.003], [-4.597, -4.368, -11.986], [-6.079, -2.659, -11.936], [-3.035, -10.618, -11.88], [0.004, -5.862, -10.765], [-1.53, -11.953, -10.734], [-4.562, -11.97, -10.747], [-3.029, -5.754, -10.712], [-1.54, -8.909, -10.146], [-4.564, -8.906, -10.145], [-3.028, -2.8, -10.141], [-6.071, -2.757, -10.108], [-6.087, -9.864, -9.798], [-1.504, -3.736, -9.728], [-3.054, -9.872, -9.737], [-4.558, -3.735, -9.747], [-6.08, -11.797, -9.538], [-1.507, -5.672, -9.503], [-4.561, -5.668, -9.52], [-3.047, -11.814, -9.491], [-1.524, -7.548, -8.865], [-4.555, -7.543, -8.87], [-3.039, -1.43, -8.863], [-6.078, -1.403, -8.837], [-6.076, -5.516, -8.088], [-1.525, -11.64, -8.082], [-4.557, -11.64, -8.085], [-3.038, -5.516, -8.069], [-3.038, -7.382, -7.412], [0.001, -7.39, -7.416], [-1.518, -1.254, -7.408], [-4.562, -1.256, -7.409], [0.001, -9.296, -7.09], [-1.519, -3.16, -7.06], [-3.038, -9.286, -7.067], [-4.561, -3.162, -7.067], [-4.555, -10.292, -6.8], [-1.52, -10.291, -6.799], [-0.002, -4.166, -6.797], [-3.04, -4.162, -6.796], [-4.56, -7.05, -6.262], [-3.041, -0.916, -6.26], [-1.515, -7.05, -6.261], [-0.001, -0.908, -6.254], [-4.558, -10.76, -5.024], [-3.039, -4.636, -5.02], [-1.518, -10.76, -5.023], [-0.0, -4.638, -5.022], [-4.557, -7.505, -4.484], [-3.038, -1.377, -4.484], [-1.519, -7.505, -4.484], [0.0, -1.377, -4.484], [-4.557, -2.371, -4.196], [-3.038, -8.498, -4.196], [-1.519, -2.371, -4.196], [0.0, -8.498, -4.196], [-4.557, -4.28, -3.866], [-3.038, -10.408, -3.866], [-1.519, -4.28, -3.866], [0.0, -10.408, -3.866], [-4.557, -6.171, -3.178], [-3.038, -0.043, -3.178], [-1.519, -6.171, -3.178], [0.0, -0.043, -3.178], [-4.557, -10.242, -2.462], [-3.038, -4.115, -2.462], [-1.519, -10.242, -2.462], [0.0, -4.115, -2.462], [-4.557, -12.133, -1.775], [-3.038, -6.005, -1.775], [-1.519, -12.133, -1.775], [0.0, -6.005, -1.775], [-4.557, -1.787, -1.445], [-3.038, -7.915, -1.445], [-1.519, -1.787, -1.445], [0.0, -7.915, -1.445], [-4.557, -8.908, -1.156], [-3.038, -2.78, -1.156], [-1.519, -8.908, -1.156], [0.0, -2.78, -1.156], [-4.557, -5.652, -0.616], [-3.038, -11.78, -0.616], [-1.519, -5.652, -0.616], [0.0, -11.78, -0.616], [-4.557, -9.376, 0.616], [-3.038, -3.248, 0.616], [-1.519, -9.376, 0.616], [0.0, -3.248, 0.616], [-4.557, -6.119, 1.156], [-3.038, -12.247, 1.156], [-1.519, -6.119, 1.156], [0.0, -12.247, 1.156], [-4.557, -0.985, 1.445], [-3.038, -7.113, 1.445], [-1.519, -0.985, 1.445], [0.0, -7.113, 1.445], [-4.557, -2.894, 1.775], [-3.038, -9.022, 1.775], [-1.519, -2.894, 1.775], [0.0, -9.022, 1.775], [-4.557, -4.785, 2.462], [-3.038, -10.913, 2.462], [-1.519, -4.785, 2.462], [0.0, -10.913, 2.462], [-4.557, -8.857, 3.178], [-3.038, -2.729, 3.178], [-1.519, -8.857, 3.178], [0.0, -2.729, 3.178], [-4.557, -10.747, 3.866], [-3.038, -4.619, 3.866], [-1.519, -10.747, 3.866], [0.0, -4.619, 3.866], [-4.557, -0.401, 4.196], [-3.038, -6.529, 4.196], [-1.519, -0.401, 4.196], [0.0, -6.529, 4.196], [-4.557, -7.522, 4.484], [-3.038, -1.394, 4.484], [-1.519, -7.522, 4.484], [0.0, -1.394, 4.484], [-4.556, -4.267, 5.022], [-3.039, -10.392, 5.026], [-1.519, -4.269, 5.024], [-0.001, -10.388, 5.02], [-4.554, -7.984, 6.261], [-3.043, -1.851, 6.26], [-1.516, -7.978, 6.266], [-0.002, -1.86, 6.252], [-4.553, -4.739, 6.796], [-1.514, -4.742, 6.798], [-0.005, -10.853, 6.797], [-3.042, -10.858, 6.806], [-1.522, -11.862, 7.065], [-4.563, -11.859, 7.071], [-6.071, -5.743, 7.077], [-3.035, -5.741, 7.078], [-1.521, -1.51, 7.404], [-4.563, -1.509, 7.405], [-3.035, -7.645, 7.416], [-6.071, -7.65, 7.42], [-1.524, -3.385, 8.072], [-4.56, -3.386, 8.076], [0.001, -9.514, 8.088], [-3.032, -9.509, 8.096], [-0.001, -1.351, 8.824], [-3.038, -1.348, 8.865], [-4.557, -7.492, 8.861], [-1.517, -7.478, 8.89], [-0.017, -3.219, 9.497], [-3.057, -3.215, 9.498], [-1.51, -9.355, 9.529], [-4.523, -9.358, 9.542], [-1.513, -11.288, 9.748], [-4.51, -11.291, 9.761], [-3.065, -5.155, 9.757], [-0.027, -5.161, 9.757], [-6.051, -12.244, 10.092], [-4.58, -6.124, 10.116], [-3.007, -0.007, 10.171], [-1.553, -6.106, 10.161], [-1.542, -3.076, 10.718], [-6.051, -9.242, 10.74], [-4.581, -3.055, 10.728], [-3.01, -9.18, 10.787], [-6.051, -0.127, 11.909], [-4.599, -6.241, 11.957], [-2.98, -0.108, 12.042], [-0.026, -4.455, 11.928], [-3.099, -4.444, 11.929], [-1.563, -6.169, 12.035], [-1.434, -10.652, 11.974], [-4.56, -10.688, 11.998], [-0.085, -7.743, 12.208], [-1.43, -1.642, 12.301], [-4.55, -1.59, 12.333], [-3.065, -7.749, 12.475], [-4.77, -6.116, 14.123], [-3.257, -7.376, 15.073], [-2.68, 0.062, 14.323], [-4.498, -9.149, 15.416], [-1.839, -5.829, 14.336], [-5.322, -3.089, 15.601], [-2.182, -2.448, 17.054], [-5.489, 0.113, 16.905], [-1.663, -8.497, 16.133], [-3.934, -6.314, 16.976], [-1.103, -5.481, 18.732], [-4.9, -2.82, 19.071], [-2.351, 0.859, 18.571], [-5.419, -9.056, 19.014]]}}], "notes_on_the_results": {"known_limit": "This design's search didn't favour stoichiometric faces.", "notes": ["in cells 1, 2, 3 and 4 one or more of the contact's atoms have at least four O neighbours, as in their oxide, which the mixed layer's thickness can miss; the barrier is that of this reacted interface", "in cells 1, 2, 3 and 4 the two interfaces together hold much more O than the semiconductor's formula gives, as the search could add and remove atoms; a real contact with less O to draw on could have another barrier", "the chemical potentials given are in the middle of the range that the two crystals allow; the search could add or remove atoms at those, as if from a reservoir, and the interface energy includes what that gained; had the two crystals been their only source, with pure elements left over, the same cells would give about −0.4 J/m², or less if those elements reacted in turn", "at electron barriers under 0.31 eV the Fermi level is inside r²SCAN's own conduction band, whose electrons may hold the barrier up", "in all of its cells the two crystals have mixed, so the interface isn't abrupt: the barrier there is that of the mixed layer found, and not of the contact's own crystal and face, and the interface energy includes the heat of that reaction, as far as this thin cell and short search let it go", "in cells 1, 2, 3 and 4 the thin contact has sheared, changed its structure or lost its order, as most atoms in its middle have left its crystal's sites, and the interface energy includes what that gained", "the valence edge is the highest level on the k-mesh, without spin–orbit coupling, so the gap and the hole barrier may be a little over this method's converged values"]}, "run_times": ["structure search with the learned potential PET-MAD, 4 runs (200 to 201 atoms): 851 to 1,005 s each on 16 vCPUs (AMD EPYC).", "r²SCAN relaxation, 4 runs (200 to 201 atoms): 173 to 391 s each on 16 vCPUs (AMD EPYC).", "r²SCAN single point (201 atoms): 1,069 s on 16 vCPUs (AMD EPYC).", "r²SCAN single point, 3 runs (200 to 201 atoms): 127 to 245 s each on 16 vCPUs (AMD EPYC)."]}